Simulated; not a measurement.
{"formula": "MgHg2Cl6", "space_group": "P-1", "property": "spin–orbit splittings at the band edges", "method": {"name": "r²SCAN with spin–orbit coupling", "program": "dft", "known_error": "In our tests on 11 semiconductors with no atom heavier than tellurium, r²SCAN's split-off energies were typically 5% under the measured ones (in Carrier and Wei, arXiv:cond-mat/0403409), while its gaps are usually too narrow, and its spin splittings have had only one test against measurement (Sakano et al., arXiv:1205.3005)."}, "notes": ["The bands, and so the gap, were made self-consistent with spin–orbit coupling, with no atom moved.", "The crystal has an inversion, which with time reversal keeps every level twofold, so no band's spins are split.", "The remaining notes are on the crystal's structure and ground state.", "The gap of a halide in r²SCAN+rVV10 is typically 25 to 35% too narrow, by our tests."], "values": {"r²SCAN_gap_without_the_coupling_eV": 2.99, "r²SCAN_gap_with_the_coupling_eV": 2.97, "valence_top_at": "Γ", "conduction_bottom_at": "Γ", "valence_spin_splitting_meV": 0, "valence_spin_splitting_coefficient_α_eV_Å": 0, "conduction_spin_splitting_meV": 0, "conduction_spin_splitting_coefficient_α_eV_Å": 0}, "structure": {"cell": {"a": 3.794, "b": 6.454, "c": 9.373, "alpha": 78.9, "beta": 84, "gamma": 86.33}, "sites": [["Mg", "1a", 0, 0, 0], ["Hg", "2i", 0.3537, 0.4263, 0.3198], ["Cl", "2i", 0.0399, 0.3744, 0.8488], ["Cl", "2i", 0.2539, 0.7555, 0.5075], ["Cl", "2i", 0.4467, 0.1001, 0.1491]], "relaxed_in": "r²SCAN+rVV10", "starting_structure": "a calculated one from the Alexandria database"}, "ground_state": {"method": "r²SCAN+rVV10", "program": "dft", "energy_above_hull_meV_per_atom": 35, "magnetic_order": "none"}, "notes_on_the_results": {"notes": ["Without the coupling, neither edge is a threefold level that lies clear of the other bands, so no split-off energy is given."]}, "run_times": {"this_property": ["r²SCAN single point (9 atoms, 48 k-points): 11 s on 4 vCPUs (Intel Xeon).", "r²SCAN single point (9 atoms, 180 k-points): 12 s on 16 vCPUs (Intel Xeon).", "r²SCAN single point with band energies (9 atoms, 48 k-points, bands at 162 k-points): 9 s on 16 vCPUs (Intel Xeon).", "r²SCAN single point with band energies, 2 runs (9 atoms, 48 k-points): 25 s (bands at 22 k-points) and 25 s (bands at 15 k-points) on 4 vCPUs (Intel Xeon).", "r²SCAN+SOC single point with band energies (9 atoms, 48 k-points, with a search for the band edges over many further k-points): 14 s on 16 vCPUs (Intel Xeon).", "Together these used 13 vCPU-minutes."]}}